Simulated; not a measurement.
{"formula": "La6AuGa", "space_group": "I4/mmm", "property": "optical response and colour of a metal", "method": {"name": "r²SCAN", "program": "dft", "known_error": "In our tests on 21 metals, its reflectance near 633 nm missed the measured one by 4 percentage points in the median, but by 19 to 28 in copper, TiN and AuAl₂, and in an earlier test by 38 in VN."}, "notes": ["The spectrum is that of independent particles, without local fields or spin–orbit coupling. The free electrons' damping isn't calculated, but taken as 0.1 eV. The transitions between bands are smeared by 0.1 eV, and their lifetimes, which would smooth peaks and dips, are left out.", "A reflectance is a flat surface's at normal incidence, and the colour is that of its mirror reflection in daylight. They and ε are means over polarisations. The film is free-standing and has that mean ε, and the sunlight is AM1.5G. The sphere is far smaller than the wavelength, and a value for a range is a mean over photon energy.", "r²SCAN misplaces the f levels of La, so the transitions from or to them are unreliable.", "The lowest plasmon is taken as the first energy at which ε₁ rises through zero with an ε₂ under 2, or under 5 if that zero is sharp. The strongest peak of energy loss can lie far higher. Over 8 eV ε₁ often grazes zero, so the plasmon can be many eV wide, and another zero could have counted. Its energy hasn't been tested against measurement."], "structure": {"cell": {"a": 5.549, "c": 16.072}, "sites": [["La", "4e", 0, 0, 0.2785], ["La", "8g", 0, 0.5, 0.1061], ["Au", "2a", 0, 0, 0], ["Ga", "2b", 0, 0, 0.5]], "relaxed_in": "r²SCAN", "starting_structure": "a calculated one from the Alexandria database"}, "values": {"unscreened_plasma_energy_of_free_electrons_eV": 3.06, "least_unscreened_plasma_energy_over_polarisations_eV": 2.71, "polarisation_of_plasmon_and_onset": "across c", "lowest_plasmon_eV": 9.92, "interband_onset_eV": null, "reflectance_percent": {"450 nm": 68, "550 nm": 71, "633 nm": 70, "650 nm": 70}, "permittivity_at_633_nm": {"ε1": -13, "ε2": 25}, "interband_ε2": {"0.5 eV": 75, "0.75 eV": 72, "1 eV": 56, "1.25 eV": 51, "1.5 eV": 40, "2 eV": 25, "3 eV": 8.5, "5 eV": 5.0}, "plasmonic_quality_−ε1/ε2_at_633_nm": 0.53, "colour_CIELAB": {"L*": 87, "a*": -2, "b*": 2, "C*": 3}, "sunlight_absorbed_by_an_opaque_piece_percent": 31, "daylight_through_a_10_nm_film_percent": 18, "width_of_hyperbolic_range_eV": 0.0, "absorption_of_a_small_sphere_in_water_um2_per_um3": {"400 to 700 nm": 15, "700 to 1350 nm": 3.1}, "mean_interband_ε2_from_800_to_2500_nm": 58}, "ground_state": {"method": "r²SCAN", "program": "dft", "energy_above_hull_meV_per_atom": 71, "magnetic_order": "none"}, "notes_on_the_results": {"notes": ["The free electrons' plasma energy is 3.06 eV (3.2 across c and 2.7 along c). The plasmon is given for light polarised across c, where the crystal conducts best. That polarisation's ε₁ first rises through zero at 0.47 eV, but with an ε₂ of 95 that is too damped to count as a plasmon. The lowest zero that is sharp, or has little loss, is the plasmon at 9.92 eV.", "For light polarised across c, the ε₂ of the transitions between bands is already over 1 at 0.3 eV, the lowest energy that is looked at, so no onset is given. A clear window, in which it stays under 1 just above the plasmon, is looked for only where the plasmon lies under 5 eV.", "At 633 nm, depending on the polarisation, it reflects 72% across c and 65% along c, a contrast of 8 points by the unrounded values.", "The absorption of a small sphere of it in water has no strong, clear peak between 0.5 and 5 eV, but rises to 96 μm² per μm³ by 5 eV. The sphere's plasmon needs ε₁ near −3.5 and a small ε₂.", "From 0.79 eV to 1.65 eV, ε₁ is negative for one polarisation and positive for another, and that is the widest of several such stretches. But to count as hyperbolic it has to be larger in size than ε₂ in both, and no such range is 0.05 eV wide. Within that stretch it comes nearest at 1.44 eV, where ε is −21 + 45i across c and 4.7 + 37i along c."]}, "run_times": {"this_property": ["r²SCAN single point with independent-particle optics (8 atoms, 243 k-points, 189 bands, k·p interpolation between the k-points): 3.4 min on 4 vCPUs (Intel Xeon)."]}}